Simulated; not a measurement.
{"formula": "Ba3V2O8", "space_group": "R-3m", "property": "the band gap as a Kohn–Sham gap plus an explicit derivative discontinuity", "method": {"name": "the GLLB-SC potential, starting from the crystal as relaxed in r²SCAN", "program": "GPAW 26.7.0", "run_in": "GLLB-SC", "in_general": "Kuisma and colleagues' potential (2010) models exact exchange, and jumps when an electron is added. It runs self-consistently on the ground state's structure, in any antiferromagnetic order, without spin–orbit coupling. Against measured gaps (Tran and Blaha's list, 2017), at measured cells, ours err by 0.35 eV without bias for 29 common s–p semiconductors. They average 0.8 eV too high for 19 wide-gap insulators, and 0.9 too low for four copper(I) compounds. GPAW gives the levels and the discontinuity, and our own scripts find the band edges. Any check in JDFTx uses pseudopotentials from an atomic solver of our own, since it can't read GPAW's files."}, "structure": {"cell": {"a": 5.79, "c": 21.344}, "sites": [["Ba", "3a", 0, 0, 0], ["Ba", "6c", 0, 0, 0.2051], ["V", "6c", 0, 0, 0.4072], ["O", "6c", 0, 0, 0.3276], ["O", "18h", 0.161, 0.839, 0.5657]], "relaxed_in": "r²SCAN", "starting_structure": "a measured one from the Crystallography Open Database"}, "values": {"band_gap_in_GLLB-SC_in_eV": 5.87, "excess_of_the_least_direct_gap_over_the_band_gap_in_GLLB-SC_in_eV": 0.08}, "notes_on_the_results": {"notes": ["Band gap in GLLB-SC, by GPAW, on the structure that r²SCAN gave: 5.87 eV, indirect, from the zone-boundary point k = (0, 0, 1.5) to the zone-boundary point k = (0.5, 0, 0.5). The least direct gap is 5.95 eV, at the zone-boundary point k = (0.5, 0, 0.5). Here k is in the reciprocal axes of the conventional cell.", "The Kohn–Sham levels lie 4.56 eV apart, and the derivative discontinuity raises the empty ones by 1.30 eV.", "Band gap in r²SCAN itself, by our DFT code in the ground state: 4.19 eV, indirect, from the zone-boundary point k = (0, 0, 1.5) to the zone-boundary point k = (0.5, 0, 0.5)."]}, "run_times": {"this_calculation": ["GPAW, GLLB-SC ground state and band-edge search (13 atoms, 4×4×4 k-mesh): 3.5 min on 16 vCPUs (AMD EPYC)."]}}